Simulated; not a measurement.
{"formula": "HfZrNi", "space_group": "Fddd", "property": "plasma frequency and Fermi velocity", "method": {"name": "r²SCAN", "program": "The DFT code and BoltzTraP2 26.3.1", "known_error": "In our tests on 28 metals, its plasma frequencies missed the measured ones by 13% in the median and were mostly too high, most of all in the magnets Fe and FeSn, at 1.7 and 2.6 times the measured."}, "notes": ["BoltzTraP2 interpolated the bands from 3449 irreducible k-points. The sums over the Fermi surface are at 300 K, without spin–orbit coupling. The plasma frequency is Drude's, unscreened. All electrons are taken to have one mean free path λ, which isn't calculated. Correlations that make electrons heavier are left out."], "values": {"plasma_frequency_eV": 2.56, "rms_fermi_velocity_1e5_m_per_s": 2.13, "resistivity_times_mean_free_path_1e-16_ohm_m2": 17.4, "lowest_plasma_frequency_eV": 2.42, "highest_plasma_frequency_eV": 2.71, "resistivity_times_mean_free_path_along_best_axis_1e-16_ohm_m2": 15.2, "resistivity_times_mean_free_path_along_worst_axis_1e-16_ohm_m2": 19.1}, "structure": {"origin_choice": 2, "cell": {"a": 5.028, "b": 8.972, "c": 19.128}, "sites": [["Hf", "16g", 0.125, 0.125, 0.0458], ["Zr", "16f", 0.125, 0.4585, 0.125], ["Ni", "16g", 0.125, 0.125, 0.4995]], "relaxed_in": "r²SCAN", "starting_structure": "a calculated one from the Alexandria database"}, "ground_state": {"method": "r²SCAN", "program": "dft", "energy_above_hull_meV_per_atom": 24, "magnetic_order": "none"}, "notes_on_the_results": {"notes": ["The plasma frequency is 2.71 eV along c, 2.53 along b and 2.42 along a, with a root mean square of 2.56. On their own k-mesh, these sums have 0.99 states per eV and atom at the Fermi level.", "The resistivity times λ is 15.2 × 10⁻¹⁶ Ω m² along c, 18.6 along a and 19.1 along b, with a harmonic mean of 17.4.", "The remaining notes are on the crystal's structure and ground state.", "Another structure of this formula, one from Alexandria in space group Fmmm, lies 6 meV per atom below the crystal."]}, "run_times": {"this_property": ["r²SCAN single point with band energies, 13 runs (12 atoms, 240 k-points): from 23 s to 56 s (both of those: bands at 862 k-points) on 16 vCPUs, summing to 8.7 min.", "BoltzTraP2, band interpolation and Boltzmann transport, 4 runs (12 atoms, 9 bands): from 3 s (70 irreducible k-points) to 8 s (1,268 irreducible k-points) on 4 vCPUs (AMD EPYC), summing to 17 s.", "BoltzTraP2, band interpolation and Boltzmann transport (12 atoms, 9 bands, 3,449 irreducible k-points): 33 s on 32 vCPUs (Intel Xeon).", "Together these used 2.6 vCPU-hours."]}}